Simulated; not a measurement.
{"formula": "Ti2VNi9", "space_group": "P4/mmm", "property": "optical response and colour of a metal", "method": {"name": "r²SCAN", "program": "dft", "known_error": "In our tests on 21 metals, its reflectance near 633 nm missed the measured one by 4 percentage points in the median, but by 19 to 28 in copper, TiN and AuAl₂, and in an earlier test by 38 in VN."}, "notes": ["The spectrum is that of independent particles, without local fields or spin–orbit coupling. The free electrons' damping isn't calculated, but taken as 0.1 eV. The transitions between bands are smeared by 0.1 eV, and their lifetimes, which would smooth peaks and dips, are left out.", "A reflectance is a flat surface's at normal incidence, and the colour is that of its mirror reflection in daylight. They and ε are means over polarisations. The film is free-standing and has that mean ε, and the sunlight is AM1.5G. The sphere is far smaller than the wavelength, and a value for a range is a mean over photon energy.", "These are the figures of the magnetic order that is given, and can change much with that order. The plasma energy and colour can be far off if the moments are false.", "The lowest plasmon is taken as the first energy at which ε₁ rises through zero with an ε₂ under 2, or under 5 if that zero is sharp. The strongest peak of energy loss can lie far higher. Over 8 eV ε₁ often grazes zero, so the plasmon can be many eV wide, and another zero could have counted. Its energy hasn't been tested against measurement.", "The remaining notes are on the crystal's structure and ground state.", "r²SCAN can give a metal moments that are too large, or that the real one lacks, and can choose the wrong order."], "caution": "The crystal's structure or ground state is in some doubt; see the notes after the results.", "values": {"unscreened_plasma_energy_of_free_electrons_eV": 2.55, "least_unscreened_plasma_energy_over_polarisations_eV": 2.21, "polarisation_of_plasmon_and_onset": "across c", "lowest_plasmon_eV": 11.07, "interband_onset_eV": null, "reflectance_percent": {"450 nm": 69, "550 nm": 65, "633 nm": 67, "650 nm": 67}, "permittivity_at_633_nm": {"ε1": 2.4, "ε2": 52}, "interband_ε2": {"0.5 eV": 23, "0.75 eV": 24, "1 eV": 33, "1.25 eV": 46, "1.5 eV": 50, "2 eV": 50, "3 eV": 22, "5 eV": 7.6}, "colour_CIELAB": {"L*": 85, "a*": 1, "b*": -2, "C*": 2}, "sunlight_absorbed_by_an_opaque_piece_percent": 36, "daylight_through_a_10_nm_film_percent": 8, "width_of_hyperbolic_range_eV": 0.0, "absorption_of_a_small_sphere_in_water_um2_per_um3": {"400 to 700 nm": 7.3, "700 to 1350 nm": 2.0}, "mean_interband_ε2_from_800_to_2500_nm": 36}, "structure": {"cell": {"a": 3.555, "c": 10.709}, "sites": [["Ti", "2g", 0, 0, 0.3322], ["V", "1a", 0, 0, 0], ["Ni", "1c", 0.5, 0.5, 0], ["Ni", "2e", 0, 0.5, 0.5], ["Ni", "2h", 0.5, 0.5, 0.3326], ["Ni", "4i", 0, 0.5, 0.1655]], "relaxed_in": "r²SCAN", "starting_structure": "a calculated one from the Alexandria database"}, "ground_state": {"method": "r²SCAN", "program": "dft", "energy_above_hull_meV_per_atom": 40, "magnetic_order": "ferromagnetic", "kind_of_order_is_decided_in_this_method": false}, "notes_on_the_results": {"notes": ["The free electrons' plasma energy is 2.55 eV (2.7 across c and 2.2 along c). The plasmon is given for light polarised across c, where the crystal conducts best. That polarisation's ε₁ first rises through zero at 0.42 eV, but with an ε₂ of 40 that is too damped to count as a plasmon. The lowest zero that is sharp, or has little loss, is the plasmon at 11.07 eV.", "Up to 8 eV, the mean ε₂ of the transitions between bands has a local peak of 56 at 1.8 eV. For light polarised across c, the ε₂ of the transitions between bands is already over 1 at 0.3 eV, the lowest energy that is looked at, so no onset is given. A clear window, in which it stays under 1 just above the plasmon, is looked for only where the plasmon lies under 5 eV.", "The absorption of a small sphere of it in water has no strong, clear peak between 0.5 and 5 eV, but rises to 67 μm² per μm³ by 5 eV. The sphere's plasmon needs ε₁ near −3.5 and a small ε₂.", "From 0.3 eV, the lowest energy that is looked at, to 0.42 eV, ε₁ is negative for one polarisation and positive for another, and that is the widest of several such stretches. But to count as hyperbolic it has to be larger in size than ε₂ in both, and no such range is 0.05 eV wide. Within that stretch it comes nearest at 0.30 eV, where ε is −24 + 64i across c and 14 + 40i along c.", "The remaining notes are on the crystal's structure and ground state.", "Another structure of this formula, one from the Materials Project in space group P-6m2, lies 21 meV per atom below the crystal.", "The magnetic order is undecided, since the lowest states are too close to rank with confidence."]}, "run_times": {"this_property": ["r²SCAN single point with independent-particle optics (12 atoms, 768 k-points, 192-point k-mesh for the optics, 207 bands, k·p interpolation between the k-points, spin-polarised): 2.0 min on 16 vCPUs (Intel Xeon)."]}}